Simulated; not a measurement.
{"formula": "TlAgSe2", "space_group": "P6_3/mcm", "property": "relaxed structure and ground state", "method": {"name": "optB86b-vdW", "program": "VASP 6.6.1", "in_general": "The crystal is relaxed with density functional theory in VASP, a plane-wave PAW code, using optB86b-vdW, a nonlocal van der Waals functional, with spin. DFT starts from a learned potential's guess (PET-MAD or PET-OMat) where that lies near the starting structure, and from the starting structure too where the guess goes far. A few collinear magnetic orders are tried wherever a moment survives, and the relaxation keeps the starting symmetry unless such an order lowers it. All this is at 0 K, for perfectly ordered crystals, without zero-point energy, spin–orbit coupling or a Hubbard U. VASP gives the energies, forces and stresses, and our own optimiser moves the atoms and the cell, with the stress corrected for the finite cutoff."}, "caution": "Some of these results are doubtful; see the notes after them.", "structure": {"cell": {"a": 10.198, "c": 7.52}, "sites": [["Tl", "2a", 0, 0, 0.25], ["Tl", "4c", "1/3", "2/3", 0.25], ["Ag", "6g", 0.2891, 0, 0.25], ["Se", "12i", 0.201, 0.402, 0]], "relaxed_in": "optB86b-vdW", "starting_structure": "a measured one from the Crystallography Open Database", "before_relaxation": {"space_group": "P-31m", "cell": {"a": 9.7, "c": 8.25}, "sites": [["Tl", "2e", 0, 0, 0.242], ["Tl", "4h", "1/3", "2/3", 0.242], ["Ag", "6k", 0.35, 0, 0.242], ["Se", "6i", 0.142, 0.858, 0], ["Se", "6j", 0.142, 0.858, 0.5]]}}, "values": {"volume_Å3_per_atom": 28.22, "density_g_per_cm3": 6.92, "formation_energy_eV_per_atom": 0.114, "band_gap_eV": 0.0, "magnetic_order": "none"}, "measured": ["The calculation began from the structure of COD 1509541 (Kristallografiya 10 199 1965)."], "notes_on_the_results": {"notes": ["Relaxed TlAgSe₂: space group P6_3/mcm, 24 atoms in the primitive cell, 28.22 Å³ per atom, 6.92 g/cm³", "The crystal began in space group P-31m with 24 atoms in the primitive cell, and ended within 0.03 Å of this higher symmetry.", "Neighbours: Tl1 has 3 Ag at 2.95 Å and 2 Tl at 3.76 Å. Tl2 has 6 Se at 3.00 Å and 3 Ag at 3.65 Å [TlSe₆ trigonal prism]. Ag has 4 Se at 2.59 Å and 3 Tl (1 at 2.95 and 2 at 3.65 Å) [AgSe₄, flat, with angles of 87, 93 and 174°]. Se has 2 Ag at 2.59 Å (135° apart) and 2 Tl at 3.00 Å.", "DFT ends in this structure both from the starting structure and from a learned potential's guess.", "Formation energy: 0.114 eV per atom, from hcp Tl (space group P6_3/mmc), fcc Ag (space group Fm-3m) and trigonal Se (space group P3_121).", "Magnetism: no moments. No lower state came from starting with parallel spins.", "Band gap (optB86b-vdW): none, so it is a metal. The density of states at the Fermi level, averaged over about 0.1 eV, is 0.63 per eV per atom."], "on_the_method": {"caveats": ["This structure dates from 1965 and is probably wrong: it has flat rings of six Se, and most of its Tl has no bond to Se."]}}, "run_times": {"this_calculation": ["The learned potential PET-MAD, first guess at the structure, which DFT may not use (24 atoms): 13 s on 4 vCPUs (AMD EPYC).", "VASP, optB86b-vdW single point, 4 runs (24 atoms, light settings): from 1.8 min (12 k-points, spin-polarised) to 4.5 min (45 k-points, spin-polarised) on 32 vCPUs (AMD EPYC), summing to 12 min.", "The learned potential PET-OMat, finite-difference Hessian to precondition DFT's relaxation, 6 runs (24 atoms): 9 to 11 s each on 4 vCPUs (AMD EPYC), summing to 59 s.", "VASP, optB86b-vdW relaxation, 6 runs (24 atoms): from 6.1 min (12 k-points, 4 steps) to 35 min (12 k-points, 23 steps) on 32 vCPUs (AMD EPYC), summing to 1.8 h.", "VASP, optB86b-vdW single point with band energies (24 atoms, 81 k-points, bands at 44 k-points): 11 min on 32 vCPUs (AMD EPYC).", "Together these used 70 vCPU-hours."]}}